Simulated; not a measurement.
{"formula": "Ni6CuGa5", "space_group": "Cmmm", "property": "optical response and colour of a metal", "method": {"name": "r²SCAN", "program": "dft", "known_error": "In our tests on 21 metals, its reflectance near 633 nm missed the measured one by 4 percentage points in the median, but by 19 to 28 in copper, TiN and AuAl₂, and in an earlier test by 38 in VN."}, "notes": ["The spectrum is that of independent particles, without local fields or spin–orbit coupling. The free electrons' damping isn't calculated, but taken as 0.1 eV. The transitions between bands are smeared by 0.1 eV, and their lifetimes, which would smooth peaks and dips, are left out.", "A reflectance is a flat surface's at normal incidence, and the colour is that of its mirror reflection in daylight. They and ε are means over polarisations. The film is free-standing and has that mean ε, and the sunlight is AM1.5G. The sphere is far smaller than the wavelength, and a value for a range is a mean over photon energy.", "The lowest plasmon is taken as the first energy at which ε₁ rises through zero with an ε₂ under 2, or under 5 if that zero is sharp. The strongest peak of energy loss can lie far higher. Over 8 eV ε₁ often grazes zero, so the plasmon can be many eV wide, and another zero could have counted. Its energy hasn't been tested against measurement."], "structure": {"cell": {"a": 3.975, "b": 11.965, "c": 5.926}, "sites": [["Ni", "4k", 0, 0, 0.2646], ["Ni", "8n", 0, 0.3297, 0.2459], ["Cu", "2b", 0.5, 0, 0], ["Ga", "2c", 0.5, 0, 0.5], ["Ga", "4i", 0, 0.1574, 0], ["Ga", "4j", 0, 0.1684, 0.5]], "relaxed_in": "r²SCAN", "starting_structure": "a calculated one from the Alexandria database"}, "values": {"unscreened_plasma_energy_of_free_electrons_eV": 6.24, "least_unscreened_plasma_energy_over_polarisations_eV": 5.91, "polarisation_of_plasmon_and_onset": "along c", "lowest_plasmon_eV": 15.96, "interband_onset_eV": null, "reflectance_percent": {"450 nm": 40, "550 nm": 44, "633 nm": 50, "650 nm": 50}, "permittivity_at_633_nm": {"ε1": -2.7, "ε2": 11}, "interband_ε2": {"0.5 eV": 25, "0.75 eV": 8.3, "1 eV": 6.4, "1.25 eV": 8.5, "1.5 eV": 9.2, "2 eV": 10, "3 eV": 7.8, "5 eV": 11}, "plasmonic_quality_−ε1/ε2_at_633_nm": 0.25, "colour_CIELAB": {"L*": 73, "a*": 2, "b*": 6, "C*": 7}, "sunlight_absorbed_by_an_opaque_piece_percent": 38, "daylight_through_a_10_nm_film_percent": 40, "width_of_hyperbolic_range_eV": 0.0, "absorption_of_a_small_sphere_in_water_um2_per_um3": {"400 to 700 nm": 24, "700 to 1350 nm": 8.0}, "mean_interband_ε2_from_800_to_2500_nm": 9.4}, "ground_state": {"method": "r²SCAN", "program": "dft", "energy_above_hull_meV_per_atom": 26, "magnetic_order": "none"}, "notes_on_the_results": {"notes": ["The free electrons' plasma energy is 6.24 eV (6.0 along a, 5.9 along b and 6.7 along c). The plasmon is given for light polarised along c, where the crystal conducts best. That polarisation's ε₁ first rises through zero at 2.88 eV, but with an ε₂ of 8.9 that is too damped to count as a plasmon. The lowest zero that is sharp, or has little loss, is the plasmon at 15.96 eV.", "Up to 8 eV, the mean ε₂ of the transitions between bands has local peaks of 10 at 2.0 eV, 13 at 4.7 eV and 12 at 6.3 eV. For light polarised along c, the ε₂ of the transitions between bands is already over 1 at 0.3 eV, the lowest energy that is looked at, so no onset is given. A clear window, in which it stays under 1 just above the plasmon, is looked for only where the plasmon lies under 5 eV.", "At 633 nm, depending on the polarisation, it reflects 47% along a, 48% along b and 54% along c, a contrast of 7 points.", "Between 0.5 and 5 eV, a small sphere of it in water absorbs with its most prominent peak at 3.08 eV, where its cross-section for each volume is 32 μm² per μm³ and ε is 0.29 + 7.9i for the polarisation that absorbs most. By 5 eV that cross-section has risen further, to 41. The sphere's plasmon needs ε₁ near −3.5 and a small ε₂.", "From 2.41 eV to 2.87 eV, ε₁ is negative for one polarisation and positive for another, and that is the widest of several such stretches. But to count as hyperbolic it has to be larger in size than ε₂ in both, and no such range is 0.05 eV wide. Within that stretch it comes nearest at 2.68 eV, where ε is 0.73 + 9.4i along a, 0.75 + 8.8i along b and −0.45 + 9.6i along c."]}, "run_times": {"this_property": ["r²SCAN single point with independent-particle optics (12 atoms, 432 k-points, 216-point k-mesh for the optics, 175 bands, k·p interpolation between the k-points): 2.8 min on 4 vCPUs (AMD EPYC)."]}}